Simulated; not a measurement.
{"formula": "ScNiPb", "space_group": "P-62m", "property": "electric field gradients and quadrupole couplings", "method": {"name": "r²SCAN", "program": "our DFT code", "known_error": "In our tests on 74 crystals, 83 quadrupole couplings of various elements lay typically 10% from the measured ones, and within 25% four times in five, though small ones can be far off."}, "notes": ["The gradients are for atoms at rest. Vzz is the tensor's principal value of largest size. A coupling is the size of eQVzz/h, for the isotope's tabulated quadrupole moment Q (Stone, IAEA, INDC(NDS)-0833, 2021). A site's number counts its element's sites in the structure's order.", "Spin–orbit coupling is left out, which can move the gradients at and beside Pb. In our tests it moved some heavy elements' by next to nothing, and Bi's in Bi₂Se₃ by over half.", "We haven't compared a gradient at Pb with measurement, so the known error doesn't cover it."], "caution": "Some of these results are doubtful; see the notes after them.", "structure": {"cell": {"a": 7.336, "c": 3.566}, "sites": [["Sc", "3f", 0.3928, 0, 0], ["Ni", "1a", 0, 0, 0], ["Ni", "2d", "1/3", "2/3", 0.5], ["Pb", "3g", 0.7252, 0, 0.5]], "relaxed_in": "r²SCAN", "starting_structure": "a calculated one from the Open Quantum Materials Database"}, "values": {"sites": {"Sc": {"Vzz_1e21_V_per_m2": -1.25, "asymmetry": 0.17, "Vzz_axis": "at right angles to c", "isotope": "45Sc", "quadrupole_coupling_size_MHz": 6.66, "highest_NQR_line_MHz": 1.42}, "Ni1": {"Vzz_1e21_V_per_m2": 3.52, "asymmetry": 0.0, "isotope": "61Ni", "quadrupole_coupling_size_MHz": 13.8, "highest_NQR_line_MHz": 6.89}, "Ni2": {"Vzz_1e21_V_per_m2": 1.78, "asymmetry": 0.0, "isotope": "61Ni", "quadrupole_coupling_size_MHz": 6.99, "highest_NQR_line_MHz": 3.49}, "Pb": {"Vzz_1e21_V_per_m2": -21.6, "asymmetry": 0.98}}}, "ground_state": {"method": "r²SCAN", "program": "our DFT code", "energy_above_hull_meV_per_atom": 23, "magnetic_order": "none"}, "notes_on_the_results": {"notes": ["The gradient at Ni1 and Ni2 is less sure than the known error says. In our repeats of gradients over 0.3 × 10²¹ V/m² that passed our other checks, our DFT code's and VASP's sizes differed by over a quarter at 17 of 48 sites of Ni and 12 of 44 of Ir, against 4% of all others.", "At Ni1, Ni2 and Pb, a coarser mesh of k-points may change the gradient by up to a quarter, or by 0.04 × 10²¹ V/m² where it is small.", "Where the asymmetry is near 1, Vzz's sign and axis say little."]}, "run_times": {"this_property": ["Our DFT code, r²SCAN single point with electric field gradients (9 atoms, 2,783 k-points): 24 s on 16 vCPUs (Intel Xeon).", "Our DFT code, r²SCAN single point with electric field gradients (9 atoms, 1,458 k-points): 56 s on 4 vCPUs (Intel Xeon).", "Together these used 10 vCPU-minutes."]}}